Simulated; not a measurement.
{"formula": "Er4YAl15", "space_group": "R-3m", "property": "shifts of the vibrations at Γ with pressure", "method": {"name": "harmonic modes at Γ, from force constants by perturbation theory in r²SCAN, in cells with 2% less and more volume, with the shape and atoms relaxed", "program": "Our DFT code, with our own scripts for the modes and their slopes", "known_error": "In our only test on a metal, Sb, the slope was nearly twice the measured one, while in 14 insulators without moments, half of 62 measured slopes, all under 10 cm⁻¹ per GPa, were met within 0.4."}, "notes": ["A Grüneisen parameter is −d ln ν/d ln V, and a slope is that times the frequency over the bulk modulus, both at zero pressure and 0 K.", "In our tests, two codes' Grüneisen parameters differed by up to 0.15 for lines above 170 cm⁻¹, and mostly by up to 0.4 for those from 90 to 150, and none under 90 was compared. For a line near 90 cm⁻¹ that pressure softens fast, they were −5.9 and −4.4.", "In our tests on 20 non-magnetic metals in r²SCAN, 1.5 times the k-points along each axis changed the highest line's Grüneisen parameter by 3% or less in 18, and by 10 and 14% in the other two.", "The k-points can move a metal's low modes far: in our tests a denser mesh raised one by half in one metal, and made a large imaginary one real in another.", "Our tests of these vibrations against measurement had no crystal with a partly filled 4f shell in the core.", "The remaining notes are on the crystal's structure and ground state.", "Er is calculated as trivalent, with its 4f electrons held in the core, so their moment and levels are left out. Its PAW file is pslibrary's, regenerated with an added f projector that was set by agreement with VASP."], "caution": "Some of these results are doubtful; see the notes after them.", "structure": {"cell": {"a": 6.048, "c": 35.625}, "sites": [["Er", "6c", 0, 0, 0.1311], ["Er", "6c", 0, 0, 0.4001], ["Y", "3a", 0, 0, 0], ["Al", "9e", 0.5, 0, 0], ["Al", "18h", 0.1492, 0.8508, 0.7332], ["Al", "18h", 0.1639, 0.8361, 0.1998]], "relaxed_in": "r²SCAN", "starting_structure": "a calculated one from the Materials Project"}, "values": {"highest_mode_slope_cm-1_per_GPa": 5.2, "highest_mode_gruneisen_parameter": 1.39, "least_gruneisen_parameter_of_modes_from_50_cm-1": 1.1, "modes": [{"frequency_cm-1": 88, "symmetry": "Eg", "allowed_in": "Raman", "gruneisen_parameter": 1.3, "slope_cm-1_per_GPa": 1.4, "kinetic_energy_and_motion": "Er 78%, Al 22%"}, {"frequency_cm-1": 95, "symmetry": "Eu", "allowed_in": "infrared", "gruneisen_parameter": 1.1, "slope_cm-1_per_GPa": 1.3, "kinetic_energy_and_motion": "Er 66%, Al 27%"}, {"frequency_cm-1": 108, "symmetry": "Eg", "allowed_in": "Raman", "gruneisen_parameter": 1.4, "slope_cm-1_per_GPa": 1.9, "kinetic_energy_and_motion": "Er 89%"}, {"frequency_cm-1": 111, "symmetry": "A1g", "allowed_in": "Raman", "gruneisen_parameter": 1.5, "slope_cm-1_per_GPa": 2.0, "kinetic_energy_and_motion": "Er 92%"}, {"frequency_cm-1": 114, "symmetry": "A2u", "allowed_in": "infrared", "gruneisen_parameter": 1.7, "slope_cm-1_per_GPa": 2.3, "kinetic_energy_and_motion": "Y 55%, Er 33%"}, {"frequency_cm-1": 126, "symmetry": "A2u", "allowed_in": "infrared", "gruneisen_parameter": 1.5, "slope_cm-1_per_GPa": 2.4, "kinetic_energy_and_motion": "Er 75%"}, {"frequency_cm-1": 126, "symmetry": "Eu", "allowed_in": "infrared", "gruneisen_parameter": 1.4, "slope_cm-1_per_GPa": 2.1, "kinetic_energy_and_motion": "Y 45%, Er 32%, Al 23%"}, {"frequency_cm-1": 138, "symmetry": "A1g", "allowed_in": "Raman", "gruneisen_parameter": 1.4, "slope_cm-1_per_GPa": 2.3, "kinetic_energy_and_motion": "Er 93%"}, {"frequency_cm-1": 140, "symmetry": "Eg", "allowed_in": "Raman", "gruneisen_parameter": 1.9, "slope_cm-1_per_GPa": 3.2, "kinetic_energy_and_motion": "Al 95%"}, {"frequency_cm-1": 157, "symmetry": "Eu", "allowed_in": "infrared", "gruneisen_parameter": 1.8, "slope_cm-1_per_GPa": 3.5, "kinetic_energy_and_motion": "Al 91%"}, {"frequency_cm-1": 172, "symmetry": "A2u", "allowed_in": "infrared", "gruneisen_parameter": 2.62, "slope_cm-1_per_GPa": 5.5, "kinetic_energy_and_motion": "Al 84%"}, {"frequency_cm-1": 173, "symmetry": "Eu", "allowed_in": "infrared", "gruneisen_parameter": 1.75, "slope_cm-1_per_GPa": 3.7, "kinetic_energy_and_motion": "Al 86%"}, {"frequency_cm-1": 188, "symmetry": "A2u", "allowed_in": "infrared", "gruneisen_parameter": 2.44, "slope_cm-1_per_GPa": 5.6, "kinetic_energy_and_motion": "Al 95%"}, {"frequency_cm-1": 200, "symmetry": "A1g", "allowed_in": "Raman", "gruneisen_parameter": 2.48, "slope_cm-1_per_GPa": 6.0, "kinetic_energy_and_motion": "Al 97%"}, {"frequency_cm-1": 211, "symmetry": "Eg", "allowed_in": "Raman", "gruneisen_parameter": 1.11, "slope_cm-1_per_GPa": 2.9, "kinetic_energy_and_motion": "Al 88%"}, {"frequency_cm-1": 221, "symmetry": "Eu", "allowed_in": "infrared", "gruneisen_parameter": 1.21, "slope_cm-1_per_GPa": 3.2, "kinetic_energy_and_motion": "Al 86%"}, {"frequency_cm-1": 232, "symmetry": "Eu", "allowed_in": "infrared", "gruneisen_parameter": 1.4, "slope_cm-1_per_GPa": 4.0, "kinetic_energy_and_motion": "Al 95%"}, {"frequency_cm-1": 235, "symmetry": "A1g", "allowed_in": "Raman", "gruneisen_parameter": 2.14, "slope_cm-1_per_GPa": 6.1, "kinetic_energy_and_motion": "Al 96%"}, {"frequency_cm-1": 239, "symmetry": "Eg", "allowed_in": "Raman", "gruneisen_parameter": 1.39, "slope_cm-1_per_GPa": 4.1, "kinetic_energy_and_motion": "Al 100%"}, {"frequency_cm-1": 241, "symmetry": "A1u", "allowed_in": "neither Raman nor infrared", "gruneisen_parameter": 1.46, "slope_cm-1_per_GPa": 4.3, "kinetic_energy_and_motion": "Al 100%"}, {"frequency_cm-1": 241, "symmetry": "A2g", "allowed_in": "neither Raman nor infrared", "gruneisen_parameter": 1.37, "slope_cm-1_per_GPa": 4.0, "kinetic_energy_and_motion": "Al 100%"}, {"frequency_cm-1": 250, "symmetry": "A2g", "allowed_in": "neither Raman nor infrared", "gruneisen_parameter": 1.5, "slope_cm-1_per_GPa": 4.6, "kinetic_energy_and_motion": "Al 100%"}, {"frequency_cm-1": 251, "symmetry": "A1u", "allowed_in": "neither Raman nor infrared", "gruneisen_parameter": 1.61, "slope_cm-1_per_GPa": 4.9, "kinetic_energy_and_motion": "Al 100%"}, {"frequency_cm-1": 259, "symmetry": "A1u", "allowed_in": "neither Raman nor infrared", "gruneisen_parameter": 1.39, "slope_cm-1_per_GPa": 4.4, "kinetic_energy_and_motion": "Al 100%"}, {"frequency_cm-1": 261, "symmetry": "Eu", "allowed_in": "infrared", "gruneisen_parameter": 1.45, "slope_cm-1_per_GPa": 4.6, "kinetic_energy_and_motion": "Al 98%"}, {"frequency_cm-1": 262, "symmetry": "Eg", "allowed_in": "Raman", "gruneisen_parameter": 1.27, "slope_cm-1_per_GPa": 4.0, "kinetic_energy_and_motion": "Al 99%"}, {"frequency_cm-1": 264, "symmetry": "A2u", "allowed_in": "infrared", "gruneisen_parameter": 1.95, "slope_cm-1_per_GPa": 6.2, "kinetic_energy_and_motion": "Al 85%"}, {"frequency_cm-1": 273, "symmetry": "Eu", "allowed_in": "infrared", "gruneisen_parameter": 1.31, "slope_cm-1_per_GPa": 4.3, "kinetic_energy_and_motion": "Al 96%"}, {"frequency_cm-1": 273, "symmetry": "A2u", "allowed_in": "infrared", "gruneisen_parameter": 1.6, "slope_cm-1_per_GPa": 5.3, "kinetic_energy_and_motion": "Al 94%"}, {"frequency_cm-1": 281, "symmetry": "Eg", "allowed_in": "Raman", "gruneisen_parameter": 1.75, "slope_cm-1_per_GPa": 6.0, "kinetic_energy_and_motion": "Al 91%"}, {"frequency_cm-1": 282, "symmetry": "Eu", "allowed_in": "infrared", "gruneisen_parameter": 1.53, "slope_cm-1_per_GPa": 5.2, "kinetic_energy_and_motion": "Al 93%"}, {"frequency_cm-1": 288, "symmetry": "A1g", "allowed_in": "Raman", "gruneisen_parameter": 1.69, "slope_cm-1_per_GPa": 5.9, "kinetic_energy_and_motion": "Al 93%"}, {"frequency_cm-1": 296, "symmetry": "A2u", "allowed_in": "infrared", "gruneisen_parameter": 1.56, "slope_cm-1_per_GPa": 5.6, "kinetic_energy_and_motion": "Al 90%"}, {"frequency_cm-1": 303, "symmetry": "Eu", "allowed_in": "infrared", "gruneisen_parameter": 1.65, "slope_cm-1_per_GPa": 6.1, "kinetic_energy_and_motion": "Al 77%, Y 22%"}, {"frequency_cm-1": 303, "symmetry": "Eg", "allowed_in": "Raman", "gruneisen_parameter": 1.34, "slope_cm-1_per_GPa": 5.0, "kinetic_energy_and_motion": "Al 94%"}, {"frequency_cm-1": 305, "symmetry": "A2u", "allowed_in": "infrared", "gruneisen_parameter": 1.2, "slope_cm-1_per_GPa": 4.4, "kinetic_energy_and_motion": "Al 94%"}, {"frequency_cm-1": 306, "symmetry": "A1g", "allowed_in": "Raman", "gruneisen_parameter": 1.16, "slope_cm-1_per_GPa": 4.3, "kinetic_energy_and_motion": "Al 98%"}, {"frequency_cm-1": 310, "symmetry": "Eu", "allowed_in": "infrared", "gruneisen_parameter": 1.39, "slope_cm-1_per_GPa": 5.2, "kinetic_energy_and_motion": "Al 93%"}], "bulk_modulus_GPa": 82, "percent_change_of_axes_for_1_percent_of_volume": {"a": 0.37, "c": 0.27}}, "ground_state": {"method": "r²SCAN", "program": "our DFT code", "energy_above_hull_meV_per_atom": 3, "magnetic_order_without_4f_moments": "none"}, "notes_on_the_results": {"notes": ["If it's really a metal, free electrons largely hide the infrared lines.", "A separate calculation of its harmonic spectrum, by frozen waves, found no imaginary mode at its own wavevectors."]}, "run_times": {"this_property": ["Our DFT code, r²SCAN relaxation in a fixed cell, 7 runs (20 atoms, 256 k-points): from 7 s (2 steps) to 44 s (4 steps) on 16 vCPUs, summing to 2.3 min.", "Our DFT code, r²SCAN DFPT Γ-point phonons with their ground state, 3 runs (20 atoms, 256 k-points): 45 to 67 min each on 16 vCPUs (Intel Xeon), summing to 2.8 h.", "Together these used 45 vCPU-hours."]}}